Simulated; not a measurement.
{"formula": "Ta2RuPtSn2", "space_group": "I-42d", "property": "point defect", "of": {"defect": "Ga on Sn's site"}, "method": {"name": "r²SCAN supercell at one k-point, searched from several starting structures in PBEsol, corrected for its size, and set against HSE06's band edges", "program": "VASP 6.6.1, with our DFT code for the band edges and the permittivity, and pydefect 0.10.1 for the correction", "known_error": "Twenty-four acceptors' levels were 0.26 eV from measured ones on average, and mostly too deep; formation energies were 0.5 eV off for Schottky and Frenkel pairs, nearly all in halides, and a like calculation of neutral oxygen vacancies was 0.8 eV off."}, "notes": ["Charges from +1 to −1 were calculated, in a supercell of 60 atoms whose images lie 11.6 Å apart. There, at one mean-value k-point, away from Γ, VASP relaxed eight defect structures with PBEsol, and then, with r²SCAN, the best at each charge that the defect held. A relaxation stops, often at its first step in the second functional, once it is predicted to gain under 4 meV more in the first or 8 meV in the second, and that gain is counted. One that runs out of steps may have up to 50 meV left. The size correction (after Kumagai and Oba) uses a static permittivity of 27 to 28 by axis.", "This method can miss carriers that trap themselves on low-spin Co in its oxides, so it may miss one on Pt and Ru here, and a shallow level may in truth be deep.", "Only the nearest neighbours are listed, so longer bonds may be left out.", "The remaining notes are on the crystal's structure and ground state.", "In an intermetallic compound, boride, carbide or silicide of a transition metal, the gap in r²SCAN can be too wide as well as too narrow."], "values": {"host_band_gap_eV": 1.44, "stable_charges": [0, -1], "transition_levels": [{"charges": "0/-1", "above_valence_band_eV": 0.02, "below_conduction_band_eV": 1.43, "kind": "shallow acceptor"}], "formation_energy_with_fermi_level_at_valence_band_top_eV": {"0": 1.38, "-1": 1.39}, "formation_energy_with_fermi_level_in_mid_gap_eV": 0.67, "growth_for_these_energies": {"favours_the_defect": "most", "chemical_potentials_from_elements_at_0_K_eV": {"Ga": -0.51, "Sn": 0.0}, "in_equilibrium_with": ["elemental Sn", "solid Ta₄Pt₅Sn₅ from OQMD", "solid Ta₃Ga₂ from the Materials Project", "solid Ru₂TaGa from the Materials Project"]}}, "structure": {"cell": {"a": 6.205, "c": 12.374}, "sites": [["Ta", "8d", 0.2424, 0.25, 0.125], ["Ru", "4a", 0, 0, 0], ["Pt", "4b", 0, 0, 0.5], ["Sn", "8d", 0.7547, 0.25, 0.125]], "relaxed_in": "r²SCAN", "starting_structure": "a calculated one from the Open Quantum Materials Database"}, "ground_state": {"method": "r²SCAN", "program": "our DFT code", "energy_above_hull_meV_per_atom": 0, "magnetic_order": "none"}, "notes_on_the_results": {"notes": ["Aligned by the mean electrostatic potential, HSE06's valence-band top lies 0.24 eV below r²SCAN's, and its conduction-band bottom 0.15 eV above r²SCAN's, whose gap is 1.05 eV with the supercell's settings. These values leave out spin–orbit coupling, which narrows the ground state's gap by 0.05 eV. Unless it is said below, a deep level stays put while those edges move, so its depth changes by that edge's shift.", "The level (0/−1) is shallow: no deeper state of its hole was found by a search that began in PBEsol, and a hydrogen-like model with a calculated band mass of 1 free-electron masses binds it by roughly 0.019 eV.", "At a charge of −1, it has 2 Ru at 2.62 Å, 2 Pt at 2.66 Å and 6 Ta at 2.95 to 3.15 Å, where Sn had 2 Ru at 2.67 Å, 2 Pt at 2.70 Å and 6 Ta at 3.03 to 3.18 Å.", "With the Fermi level less than 0.05 eV below the conduction-band bottom its energy is below zero, so it would form until it had pushed the Fermi level back."]}, "run_times": {"this_property": ["Our DFT code, r²SCAN single point (12 atoms, 36 k-points): 12 s on 4 vCPUs (Intel Xeon).", "Our DFT code, HSE06 single point with band energies (12 atoms, 75 k-points, bands at 4 k-points): 81 s on 16 vCPUs (AMD EPYC).", "Our DFT code, r²SCAN single point with band energies (12 atoms, 75 k-points, bands at 4 k-points): 10 s on 4 vCPUs (Intel Xeon).", "Our DFT code, r²SCAN DFPT Γ-point phonons, permittivity and Born charges with their ground state (12 atoms, 5×5×5 k-mesh, further k-points of its own for the field's response): 80 s on 16 vCPUs (AMD EPYC).", "pydefect, finite-size charge corrections, 7 runs: 1 to 2 s each on 4 vCPUs (AMD EPYC), summing to 11 s.", "Its runs, timed or not, include those on the perfect crystal, and any on an element, but not those behind its hull of competing phases."]}}